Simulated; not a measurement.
{"formula": "Hf5In2Al", "space_group": "I4/mmm", "property": "plasma frequency and Fermi velocity", "method": {"name": "r²SCAN", "program": "The DFT code and BoltzTraP2 26.3.1", "known_error": "In our tests on 28 metals, its plasma frequencies missed the measured ones by 13% in the median and were mostly too high, most of all in the magnets Fe and FeSn, at 1.7 and 2.6 times the measured."}, "notes": ["BoltzTraP2 interpolated the bands from 2044 irreducible k-points. The sums over the Fermi surface are at 300 K, without spin–orbit coupling. The plasma frequency is Drude's, unscreened. All electrons are taken to have one mean free path λ, which isn't calculated. Correlations that make electrons heavier are left out."], "values": {"plasma_frequency_eV": 3.68, "rms_fermi_velocity_1e5_m_per_s": 3.74, "resistivity_times_mean_free_path_1e-16_ohm_m2": 15.1, "lowest_plasma_frequency_eV": 2.61, "highest_plasma_frequency_eV": 4.11, "resistivity_times_mean_free_path_along_best_axis_1e-16_ohm_m2": 12.0, "resistivity_times_mean_free_path_along_worst_axis_1e-16_ohm_m2": 31.1}, "structure": {"cell": {"a": 4.307, "c": 17.991}, "sites": [["Hf", "2a", 0, 0, 0], ["Hf", "8g", 0, 0.5, 0.12], ["In", "4e", 0, 0, 0.2502], ["Al", "2b", 0, 0, 0.5]], "relaxed_in": "r²SCAN", "starting_structure": "a calculated one from the Alexandria database"}, "ground_state": {"method": "r²SCAN", "program": "dft", "energy_above_hull_meV_per_atom": 21, "magnetic_order": "none"}, "notes_on_the_results": {"notes": ["The plasma frequency is 4.11 eV in the ab plane and 2.61 along c, with a root mean square of 3.68. On their own k-mesh, these sums have 0.77 states per eV and atom at the Fermi level.", "The resistivity times λ is 12.0 × 10⁻¹⁶ Ω m² in the ab plane and 31.1 along c, with a harmonic mean of 15.1."]}, "run_times": {"this_property": ["r²SCAN single point with band energies, 2 runs (8 atoms, 243 k-points): 15 s (bands at 60 k-points) and 20 s (bands at 108 k-points) on 4 vCPUs (AMD EPYC).", "r²SCAN single point with band energies, 7 runs (8 atoms, 243 k-points): from 10 s (bands at 302 k-points) to 41 s (bands at 2,044 k-points) on 16 vCPUs (AMD EPYC), summing to 2.2 min.", "BoltzTraP2, band interpolation and Boltzmann transport, 5 runs (8 atoms): from 2 s (5 bands, 60 irreducible k-points) to 26 s (6 bands, 2,044 irreducible k-points) on 4 vCPUs (AMD EPYC), summing to 40 s.", "Together these used 40 vCPU-minutes."]}}